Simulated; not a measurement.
{"formula": "MnNi2Ir6", "space_group": "P-1", "property": "orbital make-up of the electronic states", "method": {"name": "r²SCAN, with Löwdin's projections of the states", "program": "our DFT code", "known_error": "In our tests on 61 crystals, our DFT code and VASP agreed within 0.05 eV on a centre and 1 point on a share nine times in ten, but another choice of orbitals often changes a share by 10 to 60% of itself, and typically moves a centre by 0.1 eV, or by 0.3 for an early metal's d and 0.7 for a metal's p."}, "notes": ["Our DFT code projects the states on free atoms' orbitals, made orthogonal by Löwdin's method, and our own script averages over energy, so counts and shares are approximate.", "A shell's centre is the mean energy of the middle 80% of its filled states, over all its element's atoms, and its marks are the means around their 10% and 90% points. Its count includes its share of the bonds, so a formally empty shell has one too.", "Energies are from the Fermi level, and states are counted down to −12 eV. A shell may have gaps between its marks, so its centre is a mean and needn't be a level. Weight in a distant band can pull a mark far out, and the centre too.", "Densities of states are of both spins, and are converged to about 5%, except beside narrow peaks and in dips. Those at the Fermi level are averaged over about 0.1 eV, so beside a steep edge they take in its tail.", "The rest of the states lies in shells that aren't named, such as most elements' outer s, or in no orbital, as between the atoms. Most metals' empty p shells aren't projected on, so their neighbours' counts and shares take in part of that weight.", "These states are calculated without spin–orbit coupling, which would split Ir 5d.", "The remaining notes are on the crystal's structure and ground state.", "r²SCAN can give a metal moments that are too large, or that the real one lacks, and can choose the wrong order."], "structure": {"cell": {"a": 5.383, "b": 7.02, "c": 7.033, "alpha": 68.62, "beta": 78.87, "gamma": 78.7}, "sites": [["Mn", "2i", 0.0811, 0.1656, 0.0103], ["Ni", "2i", 0.0262, 0.719, 0.6705], ["Ni", "2i", 0.4745, 0.2785, 0.3274], ["Ir", "2i", 0.1382, 0.612, 0.3331], ["Ir", "2i", 0.1948, 0.0598, 0.6588], ["Ir", "2i", 0.2469, 0.5008, 0.0007], ["Ir", "2i", 0.3034, 0.94, 0.3404], ["Ir", "2i", 0.3604, 0.3894, 0.6669], ["Ir", "2i", 0.4154, 0.8374, 0.996]], "relaxed_in": "r²SCAN", "starting_structure": "a calculated one from the Alexandria database"}, "values": {"filled_shells": {"Mn 3d": {"electrons_per_atom": 5.6, "centre_eV": -3.03, "lower_mark_eV": -5.6, "upper_mark_eV": -1.0}, "Ni 3d": {"electrons_per_atom": 8.8, "centre_eV": -2.06, "lower_mark_eV": -4.3, "upper_mark_eV": -0.6}, "Ir 5d": {"electrons_per_atom": 7.9, "centre_eV": -3.83, "lower_mark_eV": -6.5, "upper_mark_eV": -0.9}}, "states_at_the_fermi_level_per_eV_per_atom": 0.88, "mean_states_per_eV_per_atom_in_ranges_from_the_fermi_level": {"−1.5 to 0 eV": 1.19, "−0.3 to 0 eV": 0.94, "0 to 0.3 eV": 0.91, "0 to 1.5 eV": 0.84}, "shares_at_the_fermi_level_percent": {"Ir 5d": 65, "Ni 3d": 23, "Mn 3d": 6, "the rest": 7}, "states_at_the_fermi_level_per_eV_per_atom_of_its_element": {"Mn 3d": 0.45, "Ni 3d": 0.89, "Ir 5d": 0.85}}, "ground_state": {"method": "r²SCAN", "program": "our DFT code", "energy_above_hull_meV_per_atom": 43, "magnetic_order": "antiferromagnetic"}, "notes_on_the_results": {"notes": ["Within 1.5 eV of the Fermi level the density of states, per eV and atom and averaged over about 0.1 eV, is highest (1.53) at −1.45 eV. Within 1.5 eV of the Fermi level it is lowest (0.56) at +1.35 eV."]}, "run_times": {"this_property": ["Our DFT code, r²SCAN single point with density of states (18 atoms, 252 k-points, 1,300-point k-mesh for the density of states, spin-polarised): 18 min on 16 vCPUs (Intel Xeon)."]}}